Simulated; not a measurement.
{"formula": "LaInAl3", "space_group": "Imma", "property": "relaxed structure and formation energy", "method": {"name": "r²SCAN", "program": "dft", "known_error": "On alloys and other crystals with few anions or none in our tests, it missed measured formation enthalpies by 0.05 eV per atom and volumes by 1.5% on average. Its competing phases and elements may have used any of our builds. Put on one zero, their energies agreed within 0.13 meV per atom in nine of ten, but about one magnetic run in fifty ended in another state."}, "notes": ["A learned potential took the relaxation's first steps, and DFT finished it. No distortion of lower symmetry was looked for, except any that an order of spins or orbitals brings, so the crystal may be unstable against one.", "The hull is built from a list of measured and predicted phases of these elements, in the same method. Most of those were relaxed by a learned potential and then loosely by DFT, which in a few left the potential's cell as it was.", "The states at the Fermi level are averaged over about 0.1 eV.", "A label such as Al1 counts that element's sites, in the structure's order.", "The formation energy is relative to double hcp La, tetragonal In and fcc Al.", "Our list of phases has no other structure of this formula, so none was compared."], "structure": {"cell": {"a": 4.611, "b": 6.795, "c": 14.184}, "sites": [["La", "4e", 0, 0.25, 0.3789], ["In", "4a", 0, 0, 0], ["Al", "4e", 0, 0.25, 0.6209], ["Al", "8h", 0, 0.0543, 0.7989]], "relaxed_in": "r²SCAN", "before_relaxation": {"source": "a calculated one, made by putting other elements into a structure from the Materials Project or the Crystallography Open Database and relaxing it with the learned potential PET-OMat", "space_group": "Imma", "cell": {"a": 4.574, "b": 6.862, "c": 14.372}, "sites": [["La", "4e", 0, 0.25, 0.3772], ["In", "4a", 0, 0, 0], ["Al", "4e", 0, 0.25, 0.6189], ["Al", "8h", 0, 0.0501, 0.7992]]}}, "values": {"formation_energy_eV_per_atom": -0.401, "energy_above_hull_meV_per_atom": 16, "cohesive_energy_eV_per_atom": 3.82, "band_gap_eV": 0.0, "states_at_fermi_level_per_eV_per_atom": 0.35, "unenhanced_sommerfeld_coefficient_mJ_per_K2_per_mol_of_atoms": 0.82, "density_g_per_cm3": 5.0, "volume_Å3_per_atom": 22.22, "magnetic_order": "none", "dimensions_of_bonding": 3, "is_polar": false, "nearest_neighbours_Å": {"Al–Al": 2.66, "In–Al": 2.88, "La–Al": 3.26}, "neighbours": {"La": "9 Al at 3.26 to 3.43 Å and 4 In at 3.34 Å", "In": "6 Al (2 at 2.88 and 4 at 3.34 Å, the nearest two 180° apart), 4 La at 3.34 Å and 2 In at 3.40 Å [cuboctahedron]", "Al1": "6 Al (2 at 2.85 and 4 at 2.89 Å), 4 In at 3.34 Å and 3 La (2 at 3.40 and 1 at 3.43 Å)", "Al2": "6 Al at 2.66 to 2.89 Å, 1 In at 2.88 Å and 3 La (1 at 3.26 and 2 at 3.30 Å)"}, "lowest_mixture_of_other_formulas": [{"formula": "La3Al11", "space_group": "Immm", "share_of_atoms": 0.622, "formation_energy_eV_per_atom": -0.414, "structure_is_from": "the Materials Project"}, {"formula": "LaIn3", "space_group": "P6_3/mmc", "share_of_atoms": 0.267, "formation_energy_eV_per_atom": -0.598, "structure_is_by_analogy": true}, {"formula": "Al", "share_of_atoms": 0.111}], "energy_above_that_mixture_meV_per_atom": 16}, "notes_on_the_results": {"notes": ["No lower state came from starting with parallel or opposed spins."]}, "run_times": {"relaxation_and_ground_state": ["The learned potential PET-MAD, first guess at the structure, which DFT may not use (10 atoms): 11 s on 4 vCPUs (Intel Xeon).", "r²SCAN single point, 7 runs (10 atoms): from 8 s (135 k-points, light settings) to 20 s (135 k-points, spin-polarised, light settings) on 4 vCPUs (AMD EPYC), summing to 90 s.", "r²SCAN single point, 4 runs (20 atoms, 72 k-points, spin-polarised, light settings): 8 to 10 s each on 16 vCPUs (AMD EPYC), summing to 36 s.", "r²SCAN relaxation, 2 runs (10 atoms): 9 s (200 k-points, 5 steps) and 13 s (432 k-points, 6 steps) on 16 vCPUs (AMD EPYC).", "r²SCAN single point with band energies (10 atoms, 192 k-points, bands at 175 k-points): 8 s on 16 vCPUs (AMD EPYC).", "Together these used 24 vCPU-minutes."]}}